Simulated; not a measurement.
{"formula": "Ca5CuAg2", "space_group": "Pbam", "property": "plasma frequency and Fermi velocity", "method": {"name": "r²SCAN", "program": "The DFT code and BoltzTraP2 26.3.1", "known_error": "In our tests on 28 metals, its plasma frequencies missed the measured ones by 13% in the median and were mostly too high, most of all in the magnets Fe and FeSn, at 1.7 and 2.6 times the measured."}, "notes": ["BoltzTraP2 interpolated the bands from 1410 irreducible k-points. The sums over the Fermi surface are at 300 K, without spin–orbit coupling. The plasma frequency is Drude's, unscreened. All electrons are taken to have one mean free path λ, which isn't calculated. Correlations that make electrons heavier are left out."], "structure": {"cell": {"a": 8.108, "b": 12.801, "c": 4.506}, "sites": [["Ca", "2a", 0, 0, 0], ["Ca", "4g", 0.1555, 0.298, 0], ["Ca", "4h", 0.1798, 0.5858, 0.5], ["Cu", "2c", 0, 0.5, 0], ["Ag", "4h", 0.0567, 0.8311, 0.5]], "relaxed_in": "r²SCAN", "starting_structure": "a calculated one from the Alexandria database"}, "values": {"plasma_frequency_eV": 3.14, "rms_fermi_velocity_1e5_m_per_s": 4.29, "resistivity_times_mean_free_path_1e-16_ohm_m2": 22.6, "lowest_plasma_frequency_eV": 2.88, "highest_plasma_frequency_eV": 3.44, "resistivity_times_mean_free_path_along_best_axis_1e-16_ohm_m2": 18.8, "resistivity_times_mean_free_path_along_worst_axis_1e-16_ohm_m2": 26.5}, "ground_state": {"method": "r²SCAN", "program": "dft", "energy_above_hull_meV_per_atom": 57, "magnetic_order": "none"}, "notes_on_the_results": {"notes": ["The plasma frequency is 3.44 eV along c, 3.09 along b and 2.88 along a, with a root mean square of 3.14. On their own k-mesh, these sums have 0.60 states per eV and atom at the Fermi level.", "The resistivity times λ is 18.8 × 10⁻¹⁶ Ω m² along c, 23.8 along b and 26.5 along a, with a harmonic mean of 22.6."]}, "run_times": {"this_property": ["r²SCAN single point with band energies, 10 runs (16 atoms, 135 k-points): from 15 s (bands at 90 k-points) to 63 s (bands at 705 k-points) on 16 vCPUs (AMD EPYC), summing to 6.1 min.", "BoltzTraP2, band interpolation and Boltzmann transport, 5 runs (16 atoms, 10 bands): from 4 s (40 irreducible k-points) to 14 s (1,410 irreducible k-points) on 4 vCPUs (AMD EPYC), summing to 30 s.", "Together these used 1.7 vCPU-hours."]}}